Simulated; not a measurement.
{"formula": "SrIn3", "space_group": "Cmcm", "property": "electric field gradients and quadrupole couplings", "method": {"name": "r²SCAN", "program": "dft", "known_error": "In our tests on 74 crystals, 83 quadrupole couplings of various elements lay typically 10% from the measured ones, and within 25% four times in five, though small ones can be far off."}, "notes": ["The gradients are for atoms at rest. Vzz is the tensor's principal value of largest size. A coupling is the size of eQVzz/h, for the isotope's tabulated quadrupole moment Q (Stone, IAEA, INDC(NDS)-0833, 2021). A site's number counts its element's sites in the structure's order.", "Spin–orbit coupling is left out, which can move the gradients at and beside In. In our tests it moved some heavy elements' by next to nothing, and Bi's in Bi₂Se₃ by over half."], "caution": "Some of these results are doubtful; see the notes after them.", "structure": {"cell": {"a": 4.871, "b": 12.247, "c": 7.764}, "sites": [["Sr", "4c", 0, 0.0828, 0.25], ["In", "4c", 0, 0.7942, 0.25], ["In", "8f", 0, 0.3792, 0.0507]], "relaxed_in": "r²SCAN", "starting_structure": "a calculated one from the Alexandria database"}, "values": {"sites": {"Sr": {"Vzz_1e21_V_per_m2": 1.28, "asymmetry": 0.43, "isotope": "87Sr", "quadrupole_coupling_size_MHz": 9.46, "highest_NQR_line_MHz": 1.55}, "In1": {"Vzz_1e21_V_per_m2": 1.65, "asymmetry": 0.97, "isotope": "115In", "quadrupole_coupling_size_MHz": 30.8, "highest_NQR_line_MHz": 4.72}, "In2": {"Vzz_1e21_V_per_m2": 3.31, "asymmetry": 0.88, "Vzz_axis": "along b", "isotope": "115In", "quadrupole_coupling_size_MHz": 61.8, "highest_NQR_line_MHz": 9.63}}}, "ground_state": {"method": "r²SCAN", "program": "dft", "energy_above_hull_meV_per_atom": 47, "magnetic_order": "none"}, "notes_on_the_results": {"notes": ["At In1, a coarser mesh of k-points changes the gradient by 7%.", "By Löwdin's projections, In1's p orbital along the axis of Vzz holds 0.69 electrons, and the two across it 0.70 each on average; In2's p orbital along the axis of Vzz holds 0.63 electrons, and the two across it 0.68 each on average. These counts move charge from anions to cations, so they compare only between sites with like neighbours, and to about 0.03 electron. In our tests an imbalance of under 0.2 electron followed the gradient poorly.", "At Sr, a coarser mesh of k-points may change the gradient by up to a quarter, or by 0.04 × 10²¹ V/m² where it is small.", "Where the asymmetry is near 1, Vzz's sign and axis say little.", "The remaining notes are on the crystal's structure and ground state.", "Another structure of this formula, one from Alexandria in space group Cmcm too but with its atoms arranged differently, lies 8 meV per atom below the crystal."]}, "run_times": {"this_property": ["r²SCAN single point with electric field gradients, 2 runs (8 atoms): 12 s (800 k-points) and 29 s (1,764 k-points) on 16 vCPUs (Intel Xeon).", "r²SCAN single point (8 atoms, 384 k-points): 48 s on 4 vCPUs (Intel Xeon).", "Together these used 14 vCPU-minutes."]}}